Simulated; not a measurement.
{"material": "amorphous Ti₆₂Nb₂₃Sc₁₀Zr₅ oxide", "nominal_atomic_percent": {"Nb": 7.5, "O": 67.37, "Sc": 3.26, "Ti": 20.23, "Zr": 1.63}, "how_its_cells_were_made": "The learned potential PET-MAD-S 1.6 cooled 6 melts of about 99 atoms (starting temperature 2800 to 3400 K) at 63 to 74 K/ps, with its pressure corrected to DFT's, to 45% of their starting temperature, and then to 300 K in a few ps. VASP, in r²SCAN+rVV10 without spin, then relaxed each glass's atoms and volume at 0 K. Springs kept the hot anions from pairing. So fast a quench leaves more disorder than a real glass has, and the composition may really crystallise or unmix.", "cell": "Number 6 of 6. One cell's values scatter about the glass's.", "atoms_in_the_cell": {"Nb": 7, "O": 66, "Sc": 3, "Ti": 20, "Zr": 2}, "structure": {"method": "A learned potential's quench, last relaxed in r²SCAN+rVV10 by our DFT code.", "cubic_cell_side_angstrom": 10.339, "positions_angstrom": {"Nb": [[8.86, 7.52, 8.03], [3.68, 9.1, 6.05], [1.38, 2.73, 7.35], [10.12, 4.64, 4.42], [5.96, 1.86, 6.25], [4.32, 0.91, 9.31], [5.75, 3.25, 1.47]], "O": [[9.49, 9.74, 7.43], [7.77, 0.96, 6.27], [3.25, 4.89, 3.91], [6.99, 3.51, 6.36], [2.63, 3.87, 1.08], [0.15, 7.77, 6.54], [10.08, 5.51, 0.37], [4.89, 7.95, 7.27], [3.26, 10.23, 4.2], [1.8, 2.16, 5.53], [5.99, 1.23, 8.06], [4.71, 6.91, 2.49], [8.02, 7.11, 9.93], [2.31, 8.82, 9.88], [7.18, 6.29, 7.71], [4.79, 4.88, 0.73], [2.62, 7.62, 4.9], [1.83, 9.87, 6.09], [1.67, 1.19, 2.59], [4.68, 1.89, 2.32], [0.77, 3.73, 3.09], [5.58, 5.52, 5.66], [5.24, 9.92, 10.16], [9.11, 1.06, 2.62], [3.53, 10.01, 7.98], [10.18, 7.6, 1.85], [10.33, 8.09, 9.2], [9.73, 3.26, 7.58], [2.99, 5.39, 6.78], [7.98, 4.27, 9.12], [4.49, 2.88, 5.62], [7.44, 7.82, 1.87], [5.44, 7.35, 9.86], [7.37, 9.04, 8.66], [2.37, 8.86, 2.14], [10.21, 2.78, 0.49], [0.88, 4.6, 5.96], [2.47, 7.82, 7.43], [4.94, 0.26, 5.81], [7.98, 8.14, 6.3], [10.01, 0.73, 5.2], [6.51, 1.58, 4.26], [7.89, 10.03, 0.76], [5.2, 4.87, 8.55], [0.57, 6.41, 4.34], [8.69, 5.34, 5.66], [7.39, 2.43, 1.2], [9.67, 5.8, 8.08], [8.77, 5.37, 3.04], [1.01, 1.14, 8.11], [7.19, 5.13, 0.94], [5.66, 9.68, 2.67], [2.76, 1.12, 0.07], [2.1, 6.35, 1.99], [8.21, 9.53, 4.16], [8.6, 1.44, 9.21], [8.77, 3.14, 4.38], [5.73, 4.21, 3.07], [5.17, 8.29, 4.92], [4.89, 2.62, 10.07], [7.03, 6.84, 4.3], [3.22, 2.63, 8.07], [1.37, 4.11, 8.88], [2.91, 6.34, 9.59], [0.11, 10.28, 0.76], [0.41, 9.13, 3.94]], "Sc": [[7.14, 4.76, 4.39], [9.1, 9.27, 2.32], [1.15, 7.09, 0.28]], "Ti": [[7.93, 0.36, 8.01], [9.91, 4.18, 9.46], [1.85, 10.21, 1.07], [6.3, 7.22, 6.1], [6.48, 5.67, 9.55], [6.82, 8.64, 0.08], [4.02, 4.63, 5.51], [1.5, 7.71, 3.27], [4.94, 0.63, 3.61], [1.58, 6.52, 6.08], [8.31, 4.46, 7.27], [8.81, 1.35, 0.71], [3.65, 5.44, 2.22], [1.33, 2.81, 1.69], [8.44, 1.34, 4.3], [3.77, 7.83, 8.97], [8.59, 6.22, 1.44], [1.54, 0.65, 4.53], [9.46, 9.21, 5.46], [5.98, 7.89, 3.23]], "Zr": [[3.51, 4.24, 9.41], [1.17, 9.39, 8.05]]}}, "density": {"method": "The volume that VASP's r²SCAN+rVV10 gave after the learned potential's quench.", "known_error": "It was 4% from the measured density (root mean square) in 45 oxide glasses and dense films.", "g_per_cm3": 4.48}, "thermal_conductivity": {"method": "Calculated by the harmonic theory of Allen and Feldman, in r²SCAN+rVV10 without spin, by our plane-wave PAW DFT code. That relaxed the cell's atoms again at its volume, to 0.003 eV/Å, and found its force constants by perturbation theory, at 500 eV and Γ. They were interpolated to 4×4×4 wavevectors, with the long-ranged forces of the Born charges. A mode's diffusivity sums its couplings to the others by the heat flux, and we gave that sum's delta function a Gaussian's standard deviation of 1.2 meV, which is four spacings of the lower half of the modes. The modes have Bose–Einstein statistics, and the structure is frozen at every temperature. Anharmonicity, the long free paths of sound waves, any electrons' heat and a film's interfaces are left out.", "known_error": "It usually reads low, and it failed its check on films. For about 55 bulk oxide glasses at room temperature, it gave a median 0.8 of the measured value, and 0.65 to 1.1 for eight in ten. About a quarter of those were measured as diffusivities, which we multiplied by our own heat capacities. For 19 oxide and nitride films the median was 0.8 too, but that range was 0.5 to 1.6, and it predicted the changes between one laboratory's films no better than assuming none. In–Zn and In–Ga–Zn oxides read 0.45 to 0.75, and no oxide of Hf or Zr could be checked. Other temperatures are nearly unchecked, and the cold values can be much lower still, as Si₃N₄'s was at 100 K.", "at_300_k_w_per_m_k": 1.21, "along_x_y_and_z_at_300_k_w_per_m_k": [1.21, 1.23, 1.18], "by_temperature_w_per_m_k": {"100 K": 0.534, "150 K": 0.793, "200 K": 0.98, "250 K": 1.11, "300 K": 1.21, "400 K": 1.32, "500 K": 1.39, "600 K": 1.43}}, "dielectric_response": {"method": "Perturbation theory in r²SCAN+rVV10 by our DFT code, on a shifted 2×2×2 mesh, with the ions' part from the harmonic modes at Γ. One soft mode can dominate that part in a cell.", "known_error": "These weren't themselves checked against measurements. In 356 oxide cells both constants were a median 2% above those of a method in VASP, whose static constant erred by about 25% against measured oxides. That one was 1.6 to 1.8 times too high for five of nine films with much La or Zr, and only 0.4 to 0.6 of the four highest measured constants, those of Nb₂O₅, SrTa₂O₆, LaLuO₃ and a bismuth borate.", "electronic_dielectric_constant": 5.71, "static_dielectric_constant": 43.4, "mean_born_charges_e": {"Nb": 6.82, "O": -2.72, "Sc": 4.07, "Ti": 5.4, "Zr": 5.66}}, "run_times": ["r²SCAN+rVV10 relaxation, perturbation theory with a field and Allen–Feldman sums in our DFT code (98 atoms): 500 s on 16 vCPUs (AMD EPYC)."]}